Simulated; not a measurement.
{"formula": "Li3NdBi2", "space_group": "P-3m1", "property": "surface energy and work function", "of": {"face": "(0 1 -1 1)", "termination": "half a plane of Li, with Li at 0.67 Å and Bi at 1.50 Å beneath it as cut"}, "method": {"name": "r²SCAN on a slab", "program": "our DFT code", "known_error": "In our r²SCAN tests, work functions were 0.2 eV too low on average and up to 0.7 (37 faces of 16 crystals), and five elements' mean surface energies within 21% of measurement; compounds' are untested."}, "notes": ["The surface stress is rough: in our test on one face of a metal, it went from 0.8 to 1.9 N/m with the mesh and the thickness.", "The cut leaves half of one plane on each side, and a face that ends in a whole plane can have very different values.", "The cut breaks 12.5 Li–Bi (2.81 to 3.27 Å), 12.5 Li–Nd (3.74 to 3.79 Å), 7.5 Li–Li (2.92 Å) and 5.0 Nd–Bi (3.31 Å) bonds per nm², for the two new faces together.", "The slab is bare and stoichiometric. A learned potential (PET-OMat) chose its cut and starting positions, from which r²SCAN relaxed it. A reconstruction may have been missed, and no other thickness was tried.", "The values leave out spin–orbit coupling.", "The remaining notes are on the crystal's structure and ground state.", "Nd is calculated as trivalent, with its 4f electrons held in the core, so their moment and levels are left out. Its PAW file is pslibrary's, regenerated with an added f projector that was set by agreement with VASP.", "The ground state's values with spin–orbit coupling are our DFT code's without it, plus the changes that VASP finds in r²SCAN, since our DFT code can't add it with our PAW files that hold 4f electrons in the core."], "caution": "Some of these results are doubtful; see the notes after them.", "structure": {"cell": {"a": 4.688, "c": 7.48}, "sites": [["Li", "1a", 0, 0, 0], ["Li", "2d", "1/3", "2/3", 0.146], ["Nd", "1b", 0, 0, 0.5], ["Bi", "2d", "1/3", "2/3", 0.7537]], "relaxed_in": "r²SCAN", "starting_structure": "a measured one from the Crystallography Open Database", "slab": {"atoms": 48, "thickness_A": 14.3, "surface_cell": {"a": 8.83, "b": 9.38, "gamma": 74.6}}}, "values": {"surface_energy_J_per_m2": 0.49, "work_function_eV": null, "tensile_surface_stress_averaged_over_directions_N_per_m": 0.4, "outer_atoms_move_out_from_slab_middle_A": {"Li": -0.52}}, "ground_state": {"method": "r²SCAN", "program": "our DFT code", "energy_above_hull_meV_per_atom": 0, "magnetic_order_without_4f_moments": "none"}, "notes_on_the_results": {"notes": ["The crystal has next to no gap, but the slab has one of 0.25 eV, and its Fermi level is taken at the middle of that. So its levels are unreliable, and aren't given as values.", "Another cut of this face gives 0.54 J/m², as the mean of its two sides.", "The remaining notes are on the crystal's structure and ground state.", "The ground state's bands, in r²SCAN, touch or overlap only slightly, and that functional can close a real gap.", "Spin–orbit coupling takes the ground state's density of states at the Fermi level from 0.03 to 0.09 per eV per atom."]}, "run_times": {"this_property": ["The learned potential PET-OMat, first guess at the structure, which DFT may not use (6 atoms): 9 s on 4 vCPUs (AMD EPYC).", "The learned potential PET-OMat, screening and relaxations of candidate slabs, 3 runs (at most 112 atoms): from 45 s (1 face) to 3.9 min (13 faces) on 16 vCPUs, summing to 5.8 min.", "Our DFT code, r²SCAN relaxation in a fixed cell, 4 runs (cell with vacuum): from 28 s (24 atoms, 40 k-points, 5 steps) to 2.2 min (48 atoms, 20 k-points, 4 steps) on 16 vCPUs (Intel Xeon), summing to 4.2 min.", "Our DFT code, r²SCAN single point, 6 runs: from 21 s (12 atoms, 756 k-points) to 2.2 min (48 atoms, 42 k-points, cell with vacuum) on 16 vCPUs (Intel Xeon), summing to 6.3 min.", "Our DFT code, r²SCAN single point, 2 runs (6 atoms): 2.7 min (1,536 k-points) and 2.8 min (1,596 k-points) on 4 vCPUs (AMD EPYC).", "Our DFT code, r²SCAN single point with band energies, 3 runs (cell with vacuum): from 46 s (24 atoms, 84 k-points, bands at 22 k-points) to 3.0 min (48 atoms, 42 k-points, bands at 17 k-points) on 16 vCPUs (Intel Xeon), summing to 4.6 min.", "Together these used 5.9 vCPU-hours.", "These runs were for 4 cuts of its faces together."]}}